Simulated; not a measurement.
{"formula": "Cs2PbMgI6", "space_group": "Fm-3m", "property": "orbital make-up of the electronic states", "method": {"name": "r²SCAN+rVV10, with Löwdin's projections of the states", "program": "our DFT code", "known_error": "In our tests on 61 crystals, our DFT code and VASP agreed within 0.05 eV on a centre and 1 point on a share nine times in ten, but another choice of orbitals often changes a share by 10 to 60% of itself, and typically moves a centre by 0.1 eV, or by 0.3 for an early metal's d and 0.7 for a metal's p."}, "notes": ["Our DFT code projects the states on free atoms' orbitals, made orthogonal by Löwdin's method, and our own script averages over energy, so counts and shares are approximate.", "A shell's centre is the mean energy of the middle 80% of its filled states, over all its element's atoms, and its marks are the means around their 10% and 90% points. Its count includes its share of the bonds, so a formally empty shell has one too.", "Energies are from the valence-band top, and states are counted down to −17 eV. A shell may have gaps between its marks, so its centre is a mean and needn't be a level. Weight in a distant band can pull a mark far out, and the centre too.", "The shares of the highest filled and the lowest empty state are means over any states that are degenerate with them. Those within 0.3 eV can differ, since a flatter band nearby can outweigh that state.", "The empty d shell of Cs isn't projected on, so the other atoms' shares take in part of that weight.", "These states are calculated without spin–orbit coupling, which would split Cs 5p, I 5p and Pb 6p.", "The remaining notes are on the crystal's structure and ground state.", "Without spin–orbit coupling, the gap in r²SCAN+rVV10 of a halide of Tl or Pb is typically about 10% too narrow.", "With spin–orbit coupling a gap in r²SCAN+rVV10 is usually too narrow, so it needn't be nearer the real one than the gap without."], "caution": "Some of these results are doubtful; see the notes after them.", "values": {"filled_shells": {"Cs 5p": {"electrons_per_atom": 6.0, "centre_eV": -7.5, "lower_mark_eV": -7.5, "upper_mark_eV": -7.5}, "Pb 6s": {"electrons_per_atom": 2.0, "centre_eV": -6.71, "lower_mark_eV": -9.3, "upper_mark_eV": -0.8}, "Pb 6p": {"electrons_per_atom": 1.6, "centre_eV": null, "lower_mark_eV": null, "upper_mark_eV": -1.4}, "I 5p": {"electrons_per_atom": 5.6, "centre_eV": -1.22, "lower_mark_eV": -2.8, "upper_mark_eV": -0.3}}, "shares_within_0.3_eV_of_the_valence_band_top_percent": {"I 5p": 94, "Pb 6s": 4, "the rest": 1}, "shares_within_0.3_eV_of_the_conduction_band_bottom_percent": {"Pb 6p": 54, "I 5p": 5, "the rest": 41}, "shares_of_the_highest_filled_state_percent": {"I 5p": 100}, "shares_of_the_lowest_empty_state_percent": {"Pb 6p": 55, "I 5p": 1, "the rest": 43}}, "structure": {"cell": {"a": 12.076}, "sites": [["Cs", "8c", 0.25, 0.25, 0.25], ["Pb", "4a", 0, 0, 0], ["Mg", "4b", 0.5, 0.5, 0.5], ["I", "24e", 0.2604, 0, 0]], "relaxed_in": "r²SCAN+rVV10", "starting_structure": "a calculated one from the Alexandria database"}, "ground_state": {"method": "r²SCAN+rVV10", "program": "our DFT code", "energy_above_hull_meV_per_atom": 49, "magnetic_order": "none"}, "notes_on_the_results": {"notes": ["Part of Pb 6p lies far down, among the s bands, which pull its lower mark down to −11.5 eV, and can pull its centre too, which comes out at −3.84 eV, so neither is given as a value.", "The highest energy at which Cs 5p holds most of the states is −7.48 eV, with no empty range between that and the next filled states.", "The rest of the states lies in shells that aren't named, such as most elements' outer s, or in no orbital, as between the atoms. At the conduction-band bottom it is so large that the named shells are a poor description. Most metals' empty p shells aren't projected on, so their neighbours' counts and shares take in part of that weight."]}, "run_times": {"this_property": ["Our DFT code, r²SCAN+rVV10 single point with density of states (10 atoms, 4×4×4 k-mesh, 8×8×8 k-mesh for the density of states): 20 s on 16 vCPUs (Intel Xeon)."]}}